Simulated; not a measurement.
{"series": "Quadrupole couplings: pairs of H in oxygen vacancies in amorphous In–Ga–Zn oxides in which Zn is 5/6 of the cations", "what_changes": "how much of the rest is Ga, in place of In, and the rate of cooling where the members' names differ in it", "about": "These values are gathered from the members' own records, and the series may have further members that aren't given here. A pair of members is compared in the methods that have both. The methods disagree on it if two put it in opposite orders, each by more than any stated margin, and it's otherwise too close to tell if one is within that margin. Signs are counted likewise. A percentage is null where the mean size is within the margin. Agreement between methods doesn't show that they're right.", "quantities": [{"quantity": "the mean over a film of the size of ²H's C_Q at a hydroxyl's H at charge +2, in MHz", "methods_and_checks": ["Plane-wave PAW DFT in VASP 6.6.1, with the potentials In_d, Ga_d_GW, Zn, O and H, at 450 eV, in a periodic amorphous cell of about 72 metal atoms, made self-consistent at the one k-point (¼, ¼, ¼). Each run begins with a rough one in PBEsol, which in a charged cell gives a BRMIX warning, as it starts from neutral atoms. Every run is a single point at a structure that r²SCAN relaxed in our DFT code, in a cell that a learned potential had quenched. A defect's structure is a minimum from a search about one site. It needn't be the lowest there, nor its charge the stable one. The cell has one defect for about 100 O, and a uniform background cancels any charge. Its O are matched to the perfect film's by the least movement, which also names any vacant site, and a distance from the defect is from the nearest of that site and its H. r²SCAN and LAK are meta-GGAs, and HSE06 is a screened hybrid. A quadrupole coupling, as NMR sees it, is C_Q = eQV_zz/h, where V_zz is the largest principal value in size of the electric field gradient at the nucleus, with the atoms at rest and no spin. η is that tensor's asymmetry, from 0 to 1, and near 1 the sign of C_Q means little. Q is 2.85783 for ²H, −25.58 for ¹⁷O, 772 for ¹¹⁵In, 107 for ⁷¹Ga and 122 for ⁶⁷Zn, in mb (Pyykkö, Mol. Phys. 116, 1328, 2018), the last good to 8%. The cores are frozen, so their polarisation is left out. The atoms described are any H, any hydroxyl's O, the nearest metal to any H on metal and, where electrons are trapped, the nearby metal or pair of metals whose spheres gain most s electrons in r²SCAN. Beside an H, those must also match the metals that hold the electrons in our DFT code. If that leaves no O or no metal, the most changed one is added, which is that within 4 Å whose 1s level the defect moves most, up or down. In, Ga and Zn count as bonded to O within 2.65, 2.35 and 2.5 Å, and to H within 2.45, 2.2 and 2.25, and H to O within 1.3. Against PySCF's r²SCAN with all electrons in 11 small molecules, the gradients at In, Ga and Zn were on average 10 to 12% too small with the usual potentials, and 2 to 4% with semicore ones, which free the next s and p shells. With either they were about 4% too small at O, and 3% too large at H. In four cells of amorphous InGaZnO₄, semicore potentials raised In's by 10%, Ga's by 9% and Zn's by 4%. No value here is corrected for that. In five defects' cells with the usual potentials, a cutoff of 600 eV or four k-points moved an element's in r²SCAN by under 1% on average. No larger cell was tried, and no second code has repeated a film. Against seven measured couplings of Zn, Ga and O in crystalline oxides and hydroxides, r²SCAN's median miss was 20%, which misses our bar of 15%, LAK's 20% and HSE06's 18%. r²SCAN's were 20 to 26% too small at three Ga, 43% at the one Zn, and up to 17% too large at three O. With semicore potentials, which we tried afterwards, its median miss was 18%. We found none at In or H, or in a film. Sites with no such form, which can be most of them, give no value. Two sites that lead to one form count once, and a quantity is over those that have it in all its methods. The methods share their atoms, so they can agree on a difference that is only the sample's scatter."], "members": [{"member": "In:Ga:Zn = 1:0:5, cooled at 30 K/ps", "note": "Over 6 values, with a standard error of about 0.023. In 1, the form leaves a lasting rearrangement of the film.", "r²SCAN": 0.2, "LAK": 0.198, "HSE06": 0.201}, {"member": "In:Ga:Zn = 0:1:5, cooled at 30 K/ps", "note": "Over 7 values, with a standard error of about 0.014. In 1, the form leaves a lasting rearrangement of the film.", "r²SCAN": 0.276, "LAK": 0.276, "HSE06": 0.278}], "agreement": {"margin": 0.032, "all methods": {"on_each_member's_sign": {"agree": 2, "disagree": 0}, "on_each_pair's_order": {"agree": 1, "disagree": 0}}, "LAK against r²SCAN": {"on_each_member's_sign": {"agree": 2, "disagree": 0}, "on_each_pair's_order": {"agree": 1, "disagree": 0}, "mean_difference": -0.001, "mean_absolute_difference_as_percent_of_the_mean_size": 0.4, "mean_absolute_difference_in_changes_between_members_as_percent_of_their_mean_size": 2.6}, "HSE06 against r²SCAN": {"on_each_member's_sign": {"agree": 2, "disagree": 0}, "on_each_pair's_order": {"agree": 1, "disagree": 0}, "mean_difference": 0.0015, "mean_absolute_difference_as_percent_of_the_mean_size": 0.6, "mean_absolute_difference_in_changes_between_members_as_percent_of_their_mean_size": 1.3}}}, {"quantity": "the mean over a film of the size of ²H's C_Q at an H on metal at charge +2, in MHz", "methods_and_checks": ["Plane-wave PAW DFT in VASP 6.6.1, with the potentials In_d, Ga_d_GW, Zn, O and H, at 450 eV, in a periodic amorphous cell of about 72 metal atoms, made self-consistent at the one k-point (¼, ¼, ¼). Each run begins with a rough one in PBEsol, which in a charged cell gives a BRMIX warning, as it starts from neutral atoms. Every run is a single point at a structure that r²SCAN relaxed in our DFT code, in a cell that a learned potential had quenched. A defect's structure is a minimum from a search about one site. It needn't be the lowest there, nor its charge the stable one. The cell has one defect for about 100 O, and a uniform background cancels any charge. Its O are matched to the perfect film's by the least movement, which also names any vacant site, and a distance from the defect is from the nearest of that site and its H. r²SCAN and LAK are meta-GGAs, and HSE06 is a screened hybrid. A quadrupole coupling, as NMR sees it, is C_Q = eQV_zz/h, where V_zz is the largest principal value in size of the electric field gradient at the nucleus, with the atoms at rest and no spin. η is that tensor's asymmetry, from 0 to 1, and near 1 the sign of C_Q means little. Q is 2.85783 for ²H, −25.58 for ¹⁷O, 772 for ¹¹⁵In, 107 for ⁷¹Ga and 122 for ⁶⁷Zn, in mb (Pyykkö, Mol. Phys. 116, 1328, 2018), the last good to 8%. The cores are frozen, so their polarisation is left out. The atoms described are any H, any hydroxyl's O, the nearest metal to any H on metal and, where electrons are trapped, the nearby metal or pair of metals whose spheres gain most s electrons in r²SCAN. Beside an H, those must also match the metals that hold the electrons in our DFT code. If that leaves no O or no metal, the most changed one is added, which is that within 4 Å whose 1s level the defect moves most, up or down. In, Ga and Zn count as bonded to O within 2.65, 2.35 and 2.5 Å, and to H within 2.45, 2.2 and 2.25, and H to O within 1.3. Against PySCF's r²SCAN with all electrons in 11 small molecules, the gradients at In, Ga and Zn were on average 10 to 12% too small with the usual potentials, and 2 to 4% with semicore ones, which free the next s and p shells. With either they were about 4% too small at O, and 3% too large at H. In four cells of amorphous InGaZnO₄, semicore potentials raised In's by 10%, Ga's by 9% and Zn's by 4%. No value here is corrected for that. In five defects' cells with the usual potentials, a cutoff of 600 eV or four k-points moved an element's in r²SCAN by under 1% on average. No larger cell was tried, and no second code has repeated a film. Against seven measured couplings of Zn, Ga and O in crystalline oxides and hydroxides, r²SCAN's median miss was 20%, which misses our bar of 15%, LAK's 20% and HSE06's 18%. r²SCAN's were 20 to 26% too small at three Ga, 43% at the one Zn, and up to 17% too large at three O. With semicore potentials, which we tried afterwards, its median miss was 18%. We found none at In or H, or in a film. Sites with no such form, which can be most of them, give no value. Two sites that lead to one form count once, and a quantity is over those that have it in all its methods. The methods share their atoms, so they can agree on a difference that is only the sample's scatter."], "members": [{"member": "In:Ga:Zn = 1:0:5, cooled at 30 K/ps", "note": "Over 6 values, with a standard error of about 0.004. In 1, the form leaves a lasting rearrangement of the film.", "r²SCAN": 0.047, "LAK": 0.049, "HSE06": 0.049}, {"member": "In:Ga:Zn = 0:1:5, cooled at 30 K/ps", "note": "Over 7 values, with a standard error of about 0.005. In 1, the form leaves a lasting rearrangement of the film.", "r²SCAN": 0.056, "LAK": 0.058, "HSE06": 0.058}], "agreement": {"margin": 0.007, "all methods": {"on_each_member's_sign": {"agree": 2, "disagree": 0}, "on_each_pair's_order": {"agree": 1, "disagree": 0}}, "LAK against r²SCAN": {"on_each_member's_sign": {"agree": 2, "disagree": 0}, "on_each_pair's_order": {"agree": 1, "disagree": 0}, "mean_difference": 0.002, "mean_absolute_difference_as_percent_of_the_mean_size": 3.9, "mean_absolute_difference_in_changes_between_members_as_percent_of_their_mean_size": 0.0}, "HSE06 against r²SCAN": {"on_each_member's_sign": {"agree": 2, "disagree": 0}, "on_each_pair's_order": {"agree": 1, "disagree": 0}, "mean_difference": 0.002, "mean_absolute_difference_as_percent_of_the_mean_size": 3.9, "mean_absolute_difference_in_changes_between_members_as_percent_of_their_mean_size": 0.0}}}, {"quantity": "the mean over a film of the size of ²H's C_Q at an H on metal at charge 0, in MHz", "methods_and_checks": ["Plane-wave PAW DFT in VASP 6.6.1, with the potentials In_d, Ga_d_GW, Zn, O and H, at 450 eV, in a periodic amorphous cell of about 72 metal atoms, made self-consistent at the one k-point (¼, ¼, ¼). Each run begins with a rough one in PBEsol, which in a charged cell gives a BRMIX warning, as it starts from neutral atoms. Every run is a single point at a structure that r²SCAN relaxed in our DFT code, in a cell that a learned potential had quenched. A defect's structure is a minimum from a search about one site. It needn't be the lowest there, nor its charge the stable one. The cell has one defect for about 100 O, and a uniform background cancels any charge. Its O are matched to the perfect film's by the least movement, which also names any vacant site, and a distance from the defect is from the nearest of that site and its H. r²SCAN and LAK are meta-GGAs, and HSE06 is a screened hybrid. A quadrupole coupling, as NMR sees it, is C_Q = eQV_zz/h, where V_zz is the largest principal value in size of the electric field gradient at the nucleus, with the atoms at rest and no spin. η is that tensor's asymmetry, from 0 to 1, and near 1 the sign of C_Q means little. Q is 2.85783 for ²H, −25.58 for ¹⁷O, 772 for ¹¹⁵In, 107 for ⁷¹Ga and 122 for ⁶⁷Zn, in mb (Pyykkö, Mol. Phys. 116, 1328, 2018), the last good to 8%. The cores are frozen, so their polarisation is left out. The atoms described are any H, any hydroxyl's O, the nearest metal to any H on metal and, where electrons are trapped, the nearby metal or pair of metals whose spheres gain most s electrons in r²SCAN. Beside an H, those must also match the metals that hold the electrons in our DFT code. If that leaves no O or no metal, the most changed one is added, which is that within 4 Å whose 1s level the defect moves most, up or down. In, Ga and Zn count as bonded to O within 2.65, 2.35 and 2.5 Å, and to H within 2.45, 2.2 and 2.25, and H to O within 1.3. Against PySCF's r²SCAN with all electrons in 11 small molecules, the gradients at In, Ga and Zn were on average 10 to 12% too small with the usual potentials, and 2 to 4% with semicore ones, which free the next s and p shells. With either they were about 4% too small at O, and 3% too large at H. In four cells of amorphous InGaZnO₄, semicore potentials raised In's by 10%, Ga's by 9% and Zn's by 4%. No value here is corrected for that. In five defects' cells with the usual potentials, a cutoff of 600 eV or four k-points moved an element's in r²SCAN by under 1% on average. No larger cell was tried, and no second code has repeated a film. Against seven measured couplings of Zn, Ga and O in crystalline oxides and hydroxides, r²SCAN's median miss was 20%, which misses our bar of 15%, LAK's 20% and HSE06's 18%. r²SCAN's were 20 to 26% too small at three Ga, 43% at the one Zn, and up to 17% too large at three O. With semicore potentials, which we tried afterwards, its median miss was 18%. We found none at In or H, or in a film. Sites with no such form, which can be most of them, give no value. Two sites that lead to one form count once, and a quantity is over those that have it in all its methods. The methods share their atoms, so they can agree on a difference that is only the sample's scatter."], "members": [{"member": "In:Ga:Zn = 1:0:5, cooled at 30 K/ps", "note": "Over 12 values, with a standard error of about 0.005.", "r²SCAN": 0.06, "LAK": 0.062, "HSE06": 0.062}, {"member": "In:Ga:Zn = 0:1:5, cooled at 30 K/ps", "note": "Over 16 values, with a standard error of about 0.004. In 10, the form leaves a lasting rearrangement of the film. In 2, the form lies over another that a wider search found at its site.", "r²SCAN": 0.061, "LAK": 0.063, "HSE06": 0.063}], "agreement": {"margin": 0.006, "all methods": {"on_each_member's_sign": {"agree": 2, "disagree": 0}, "on_each_pair's_order": {"agree": 0, "disagree": 0, "too_close_to_tell": 1}}, "LAK against r²SCAN": {"on_each_member's_sign": {"agree": 2, "disagree": 0}, "on_each_pair's_order": {"agree": 0, "disagree": 0, "too_close_to_tell": 1}, "mean_difference": 0.002, "mean_absolute_difference_as_percent_of_the_mean_size": 3.3, "mean_absolute_difference_in_changes_between_members_as_percent_of_their_mean_size": null}, "HSE06 against r²SCAN": {"on_each_member's_sign": {"agree": 2, "disagree": 0}, "on_each_pair's_order": {"agree": 0, "disagree": 0, "too_close_to_tell": 1}, "mean_difference": 0.002, "mean_absolute_difference_as_percent_of_the_mean_size": 3.3, "mean_absolute_difference_in_changes_between_members_as_percent_of_their_mean_size": null}}}, {"quantity": "the mean over a film of the size of ¹⁷O's C_Q at a hydroxyl's O at charge +2, in MHz", "methods_and_checks": ["Plane-wave PAW DFT in VASP 6.6.1, with the potentials In_d, Ga_d_GW, Zn, O and H, at 450 eV, in a periodic amorphous cell of about 72 metal atoms, made self-consistent at the one k-point (¼, ¼, ¼). Each run begins with a rough one in PBEsol, which in a charged cell gives a BRMIX warning, as it starts from neutral atoms. Every run is a single point at a structure that r²SCAN relaxed in our DFT code, in a cell that a learned potential had quenched. A defect's structure is a minimum from a search about one site. It needn't be the lowest there, nor its charge the stable one. The cell has one defect for about 100 O, and a uniform background cancels any charge. Its O are matched to the perfect film's by the least movement, which also names any vacant site, and a distance from the defect is from the nearest of that site and its H. r²SCAN and LAK are meta-GGAs, and HSE06 is a screened hybrid. A quadrupole coupling, as NMR sees it, is C_Q = eQV_zz/h, where V_zz is the largest principal value in size of the electric field gradient at the nucleus, with the atoms at rest and no spin. η is that tensor's asymmetry, from 0 to 1, and near 1 the sign of C_Q means little. Q is 2.85783 for ²H, −25.58 for ¹⁷O, 772 for ¹¹⁵In, 107 for ⁷¹Ga and 122 for ⁶⁷Zn, in mb (Pyykkö, Mol. Phys. 116, 1328, 2018), the last good to 8%. The cores are frozen, so their polarisation is left out. The atoms described are any H, any hydroxyl's O, the nearest metal to any H on metal and, where electrons are trapped, the nearby metal or pair of metals whose spheres gain most s electrons in r²SCAN. Beside an H, those must also match the metals that hold the electrons in our DFT code. If that leaves no O or no metal, the most changed one is added, which is that within 4 Å whose 1s level the defect moves most, up or down. In, Ga and Zn count as bonded to O within 2.65, 2.35 and 2.5 Å, and to H within 2.45, 2.2 and 2.25, and H to O within 1.3. Against PySCF's r²SCAN with all electrons in 11 small molecules, the gradients at In, Ga and Zn were on average 10 to 12% too small with the usual potentials, and 2 to 4% with semicore ones, which free the next s and p shells. With either they were about 4% too small at O, and 3% too large at H. In four cells of amorphous InGaZnO₄, semicore potentials raised In's by 10%, Ga's by 9% and Zn's by 4%. No value here is corrected for that. In five defects' cells with the usual potentials, a cutoff of 600 eV or four k-points moved an element's in r²SCAN by under 1% on average. No larger cell was tried, and no second code has repeated a film. Against seven measured couplings of Zn, Ga and O in crystalline oxides and hydroxides, r²SCAN's median miss was 20%, which misses our bar of 15%, LAK's 20% and HSE06's 18%. r²SCAN's were 20 to 26% too small at three Ga, 43% at the one Zn, and up to 17% too large at three O. With semicore potentials, which we tried afterwards, its median miss was 18%. We found none at In or H, or in a film. Sites with no such form, which can be most of them, give no value. Two sites that lead to one form count once, and a quantity is over those that have it in all its methods. The methods share their atoms, so they can agree on a difference that is only the sample's scatter."], "members": [{"member": "In:Ga:Zn = 1:0:5, cooled at 30 K/ps", "note": "Over 6 values, with a standard error of about 0.49. In 1, the form leaves a lasting rearrangement of the film.", "r²SCAN": 4.97, "LAK": 5.15, "HSE06": 5.03}, {"member": "In:Ga:Zn = 0:1:5, cooled at 30 K/ps", "note": "Over 7 values, with a standard error of about 0.26. In 1, the form leaves a lasting rearrangement of the film.", "r²SCAN": 6.11, "LAK": 6.43, "HSE06": 6.17}], "agreement": {"margin": 0.69, "all methods": {"on_each_member's_sign": {"agree": 2, "disagree": 0}, "on_each_pair's_order": {"agree": 1, "disagree": 0}}, "LAK against r²SCAN": {"on_each_member's_sign": {"agree": 2, "disagree": 0}, "on_each_pair's_order": {"agree": 1, "disagree": 0}, "mean_difference": 0.25, "mean_absolute_difference_as_percent_of_the_mean_size": 4.5, "mean_absolute_difference_in_changes_between_members_as_percent_of_their_mean_size": 12.3}, "HSE06 against r²SCAN": {"on_each_member's_sign": {"agree": 2, "disagree": 0}, "on_each_pair's_order": {"agree": 1, "disagree": 0}, "mean_difference": 0.06, "mean_absolute_difference_as_percent_of_the_mean_size": 1.1, "mean_absolute_difference_in_changes_between_members_as_percent_of_their_mean_size": 0.0}}}, {"quantity": "the mean over a film of the size of ¹⁷O's C_Q at the most changed O within 4 Å at charge 0, in MHz", "methods_and_checks": ["Plane-wave PAW DFT in VASP 6.6.1, with the potentials In_d, Ga_d_GW, Zn, O and H, at 450 eV, in a periodic amorphous cell of about 72 metal atoms, made self-consistent at the one k-point (¼, ¼, ¼). Each run begins with a rough one in PBEsol, which in a charged cell gives a BRMIX warning, as it starts from neutral atoms. Every run is a single point at a structure that r²SCAN relaxed in our DFT code, in a cell that a learned potential had quenched. A defect's structure is a minimum from a search about one site. It needn't be the lowest there, nor its charge the stable one. The cell has one defect for about 100 O, and a uniform background cancels any charge. Its O are matched to the perfect film's by the least movement, which also names any vacant site, and a distance from the defect is from the nearest of that site and its H. r²SCAN and LAK are meta-GGAs, and HSE06 is a screened hybrid. A quadrupole coupling, as NMR sees it, is C_Q = eQV_zz/h, where V_zz is the largest principal value in size of the electric field gradient at the nucleus, with the atoms at rest and no spin. η is that tensor's asymmetry, from 0 to 1, and near 1 the sign of C_Q means little. Q is 2.85783 for ²H, −25.58 for ¹⁷O, 772 for ¹¹⁵In, 107 for ⁷¹Ga and 122 for ⁶⁷Zn, in mb (Pyykkö, Mol. Phys. 116, 1328, 2018), the last good to 8%. The cores are frozen, so their polarisation is left out. The atoms described are any H, any hydroxyl's O, the nearest metal to any H on metal and, where electrons are trapped, the nearby metal or pair of metals whose spheres gain most s electrons in r²SCAN. Beside an H, those must also match the metals that hold the electrons in our DFT code. If that leaves no O or no metal, the most changed one is added, which is that within 4 Å whose 1s level the defect moves most, up or down. In, Ga and Zn count as bonded to O within 2.65, 2.35 and 2.5 Å, and to H within 2.45, 2.2 and 2.25, and H to O within 1.3. Against PySCF's r²SCAN with all electrons in 11 small molecules, the gradients at In, Ga and Zn were on average 10 to 12% too small with the usual potentials, and 2 to 4% with semicore ones, which free the next s and p shells. With either they were about 4% too small at O, and 3% too large at H. In four cells of amorphous InGaZnO₄, semicore potentials raised In's by 10%, Ga's by 9% and Zn's by 4%. No value here is corrected for that. In five defects' cells with the usual potentials, a cutoff of 600 eV or four k-points moved an element's in r²SCAN by under 1% on average. No larger cell was tried, and no second code has repeated a film. Against seven measured couplings of Zn, Ga and O in crystalline oxides and hydroxides, r²SCAN's median miss was 20%, which misses our bar of 15%, LAK's 20% and HSE06's 18%. r²SCAN's were 20 to 26% too small at three Ga, 43% at the one Zn, and up to 17% too large at three O. With semicore potentials, which we tried afterwards, its median miss was 18%. We found none at In or H, or in a film. Sites with no such form, which can be most of them, give no value. Two sites that lead to one form count once, and a quantity is over those that have it in all its methods. The methods share their atoms, so they can agree on a difference that is only the sample's scatter."], "members": [{"member": "In:Ga:Zn = 1:0:5, cooled at 30 K/ps", "note": "Over 6 values, with a standard error of about 0.43.", "r²SCAN": 3.72, "LAK": 3.47, "HSE06": 3.89}, {"member": "In:Ga:Zn = 0:1:5, cooled at 30 K/ps", "note": "Over 8 values, with a standard error of about 0.48. In 5, the form leaves a lasting rearrangement of the film. In 1, the form lies over another that a wider search found at its site.", "r²SCAN": 3.82, "LAK": 3.62, "HSE06": 3.92}], "agreement": {"margin": 0.68, "all methods": {"on_each_member's_sign": {"agree": 2, "disagree": 0}, "on_each_pair's_order": {"agree": 0, "disagree": 0, "too_close_to_tell": 1}}, "LAK against r²SCAN": {"on_each_member's_sign": {"agree": 2, "disagree": 0}, "on_each_pair's_order": {"agree": 0, "disagree": 0, "too_close_to_tell": 1}, "mean_difference": -0.225, "mean_absolute_difference_as_percent_of_the_mean_size": 6.0, "mean_absolute_difference_in_changes_between_members_as_percent_of_their_mean_size": null}, "HSE06 against r²SCAN": {"on_each_member's_sign": {"agree": 2, "disagree": 0}, "on_each_pair's_order": {"agree": 0, "disagree": 0, "too_close_to_tell": 1}, "mean_difference": 0.135, "mean_absolute_difference_as_percent_of_the_mean_size": 3.6, "mean_absolute_difference_in_changes_between_members_as_percent_of_their_mean_size": null}}}, {"quantity": "the mean over a film of the size of ⁶⁷Zn's C_Q at the nearest metal to an H on metal at charge 0, in MHz", "methods_and_checks": ["Plane-wave PAW DFT in VASP 6.6.1, with the potentials In_d, Ga_d_GW, Zn, O and H, at 450 eV, in a periodic amorphous cell of about 72 metal atoms, made self-consistent at the one k-point (¼, ¼, ¼). Each run begins with a rough one in PBEsol, which in a charged cell gives a BRMIX warning, as it starts from neutral atoms. Every run is a single point at a structure that r²SCAN relaxed in our DFT code, in a cell that a learned potential had quenched. A defect's structure is a minimum from a search about one site. It needn't be the lowest there, nor its charge the stable one. The cell has one defect for about 100 O, and a uniform background cancels any charge. Its O are matched to the perfect film's by the least movement, which also names any vacant site, and a distance from the defect is from the nearest of that site and its H. r²SCAN and LAK are meta-GGAs, and HSE06 is a screened hybrid. A quadrupole coupling, as NMR sees it, is C_Q = eQV_zz/h, where V_zz is the largest principal value in size of the electric field gradient at the nucleus, with the atoms at rest and no spin. η is that tensor's asymmetry, from 0 to 1, and near 1 the sign of C_Q means little. Q is 2.85783 for ²H, −25.58 for ¹⁷O, 772 for ¹¹⁵In, 107 for ⁷¹Ga and 122 for ⁶⁷Zn, in mb (Pyykkö, Mol. Phys. 116, 1328, 2018), the last good to 8%. The cores are frozen, so their polarisation is left out. The atoms described are any H, any hydroxyl's O, the nearest metal to any H on metal and, where electrons are trapped, the nearby metal or pair of metals whose spheres gain most s electrons in r²SCAN. Beside an H, those must also match the metals that hold the electrons in our DFT code. If that leaves no O or no metal, the most changed one is added, which is that within 4 Å whose 1s level the defect moves most, up or down. In, Ga and Zn count as bonded to O within 2.65, 2.35 and 2.5 Å, and to H within 2.45, 2.2 and 2.25, and H to O within 1.3. Against PySCF's r²SCAN with all electrons in 11 small molecules, the gradients at In, Ga and Zn were on average 10 to 12% too small with the usual potentials, and 2 to 4% with semicore ones, which free the next s and p shells. With either they were about 4% too small at O, and 3% too large at H. In four cells of amorphous InGaZnO₄, semicore potentials raised In's by 10%, Ga's by 9% and Zn's by 4%. No value here is corrected for that. In five defects' cells with the usual potentials, a cutoff of 600 eV or four k-points moved an element's in r²SCAN by under 1% on average. No larger cell was tried, and no second code has repeated a film. Against seven measured couplings of Zn, Ga and O in crystalline oxides and hydroxides, r²SCAN's median miss was 20%, which misses our bar of 15%, LAK's 20% and HSE06's 18%. r²SCAN's were 20 to 26% too small at three Ga, 43% at the one Zn, and up to 17% too large at three O. With semicore potentials, which we tried afterwards, its median miss was 18%. We found none at In or H, or in a film. Sites with no such form, which can be most of them, give no value. Two sites that lead to one form count once, and a quantity is over those that have it in all its methods. The methods share their atoms, so they can agree on a difference that is only the sample's scatter."], "members": [{"member": "In:Ga:Zn = 1:0:5, cooled at 30 K/ps", "note": "Over 10 values, with a standard error of about 4.6.", "r²SCAN": 20.9, "LAK": 21.3, "HSE06": 21.5}, {"member": "In:Ga:Zn = 0:1:5, cooled at 30 K/ps", "note": "Over 10 values, with a standard error of about 3.5. In 6, the form leaves a lasting rearrangement of the film. In 1, the form lies over another that a wider search found at its site.", "r²SCAN": 21.9, "LAK": 22.4, "HSE06": 22.6}], "agreement": {"margin": 6.5, "all methods": {"on_each_member's_sign": {"agree": 2, "disagree": 0}, "on_each_pair's_order": {"agree": 0, "disagree": 0, "too_close_to_tell": 1}}, "LAK against r²SCAN": {"on_each_member's_sign": {"agree": 2, "disagree": 0}, "on_each_pair's_order": {"agree": 0, "disagree": 0, "too_close_to_tell": 1}, "mean_difference": 0.45, "mean_absolute_difference_as_percent_of_the_mean_size": 2.1, "mean_absolute_difference_in_changes_between_members_as_percent_of_their_mean_size": null}, "HSE06 against r²SCAN": {"on_each_member's_sign": {"agree": 2, "disagree": 0}, "on_each_pair's_order": {"agree": 0, "disagree": 0, "too_close_to_tell": 1}, "mean_difference": 0.65, "mean_absolute_difference_as_percent_of_the_mean_size": 3.0, "mean_absolute_difference_in_changes_between_members_as_percent_of_their_mean_size": null}}}]}